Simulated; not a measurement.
{"formula": "BaScO(AsO4)", "space_group": "C2/c", "property": "Bader charges", "method": {"name": "r²SCAN, with Bader's analysis of the density", "program": "our DFT code", "known_error": "In our tests on over 100 crystals, our DFT code's and VASP's mean charges of an element differed by 0.01 e in the median, and by about 0.3 e at most, in perchlorates, where our DFT code's match a calculation with all the electrons."}, "notes": ["A Bader charge is not an oxidation state: in a salt it's usually smaller, and in an alloy it also counts how the atoms share the space.", "Our own script averages the atoms' charges, and gives any maximum of the density on a bond between two like atoms of a non-metal or metalloid to those atoms.", "The remaining notes are on the crystal's structure and ground state.", "The gap in r²SCAN is typically 20 to 30% too narrow, by our tests."], "structure": {"cell": {"a": 7.164, "b": 9.616, "c": 7.427, "beta": 112.84}, "sites": [["Ba", "4e", 0, 0.33, 0.25], ["Sc", "4a", 0, 0, 0], ["As", "4e", 0, 0.6878, 0.25], ["O", "4e", 0, 0.0683, 0.25], ["O", "8f", 0.0953, 0.2106, 0.6187], ["O", "8f", 0.1783, 0.4164, 0.9112]], "relaxed_in": "r²SCAN", "starting_structure": "a calculated one from the Alexandria database"}, "values": {"mean_charges_e": {"Ba": 1.64, "Sc": 2.13, "As": 2.81, "O": -1.32}, "mean_basin_volumes_Å3": {"Ba": 23.5, "Sc": 8.8, "As": 7.8, "O": 15.6}}, "ground_state": {"method": "r²SCAN", "program": "our DFT code", "energy_above_hull_meV_per_atom": 62, "magnetic_order": "none"}, "run_times": {"this_property": ["Our DFT code, r²SCAN single point with Bader charges (16 atoms, 180 k-points): 11 s on 16 vCPUs (AMD EPYC)."]}}